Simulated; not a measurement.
{"formula": "CuInO3", "space_group": "R3m", "property": "Bader charges", "method": {"name": "r²SCAN, with Bader's analysis of the density", "program": "our DFT code", "known_error": "In our tests on over 100 crystals, our DFT code's and VASP's mean charges of an element differed by 0.01 e in the median, and by about 0.3 e at most, in perchlorates, where our DFT code's match a calculation with all the electrons."}, "notes": ["Sites are numbered by element in the order of the structure's list, and are given only where an element's atoms differ by 0.05 e or more.", "A Bader charge is not an oxidation state: in a salt it's usually smaller, and in an alloy it also counts how the atoms share the space.", "Our own script averages the atoms' charges, and gives any maximum of the density on a bond between two like atoms of a non-metal or metalloid to those atoms.", "Electrons between the atoms, as in an electride, count as an atom's unless the density has a maximum there."], "caution": "The crystal's structure or ground state is in some doubt; see the notes after the results.", "structure": {"cell": {"a": 3.403, "c": 16.849}, "sites": [["Cu", "3a", 0, 0, 0], ["In", "3a", 0, 0, 0.4954], ["O", "3a", 0, 0, 0.1089], ["O", "3a", 0, 0, 0.3392], ["O", "3a", 0, 0, 0.8906]], "relaxed_in": "r²SCAN", "starting_structure": "a calculated one from the Alexandria database"}, "values": {"mean_charges_e": {"Cu": 1.33, "In": 1.99, "O": -1.1}, "charges_of_unlike_sites_e": {"O1": -1.16, "O2": -1.0, "O3": -1.16}, "mean_basin_volumes_Å3": {"Cu": 9.1, "In": 11.6, "O": 11.9}}, "ground_state": {"method": "r²SCAN", "program": "our DFT code", "energy_above_hull_meV_per_atom": 85, "magnetic_order": "none"}, "notes_on_the_results": {"notes": ["The remaining notes are on the crystal's structure and ground state.", "By the formula's charges, there are holes on its Cu or its anions, which r²SCAN may spread too far. So the real crystal may have moments or a gap, as most other salts with such holes do in our calculations."]}, "run_times": {"this_property": ["Our DFT code, r²SCAN single point with Bader charges (5 atoms, 1,728 k-points): 17 s on 4 vCPUs (AMD EPYC)."]}}